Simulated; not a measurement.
{"guest": "Hf", "face": "TaSi₂(10-12)", "about": "Hf in place of Si, from the face inwards. That bears on whether it gathers at the face of a growing film of TaSi2, or is buried in it. The face was cut from the crystal with a = 4.80, c = 6.59 Å, with Si outermost.", "method": "Plane-wave PAW DFT in VASP 6.6.1, with its usual datasets at 450 eV. rev-vdW-DF2 made the structures, from the proposals of the learned potential PET-MAD. RPBE, BEEF-vdW and r²SCAN+rVV10 are single points on those, with all lengths scaled to each one's own lattice. The face is an ideal one, in a small cell with no other defect, and energies are electronic unless they say otherwise. The slab is Ta24Si52, 10.2 Å thick with its lowest 24 atoms held, in a cell of 1.02 nm² by 23.9 Å. Its k-mesh is 2×2 shifted for structures and 4×3 shifted for energies, which are extrapolated from a Gaussian smearing of 0.2 eV, and have a dipole correction. The slab's runs have no spin, and each state was tested for a magnet from one start in rev-vdW-DF2. As the clean slab relaxed, an atom moved by 0.37 Å from the ideal cut. Against rev-vdW-DF2's, lengths are +0.6% in RPBE, +0.0% in BEEF-vdW, -0.5% in r²SCAN+rVV10. The guest is counted from solid Hf, and the atom that it replaces from solid Si, which needn't be in equilibrium with this compound.", "search": "One Si atom was replaced in each of 4 of its planes. At each site, PET-MAD relaxed 32 starts up to 1.5 Å off the site, and DFT the lowest one or two that stayed within 2.4 Å of it and left the other atoms on theirs. Any structure in which whole planes of the film had slid was set aside, even if lower, since these values are for the unfaulted film. The guest may be lower between the atoms, on top of the face, or where a neighbour has filled the site, none of which is sought here, and nor is any barrier.", "known_errors": ["Our check against measurements, mostly quoted ones, had only lone atoms in pure metals, with no halogen and only two on a lattice site. It added the interstitials' zero-point energies. For the deepest H's energy against the enthalpy of solution in the bulk, in 14 cases (H), rev-vdW-DF2 was off by a mean 0.11 eV (24% of their mean size), and by 21% in the changes between them, which met our mark. The first figure is 42% in RPBE, 52% in BEEF-vdW and 23% in r²SCAN+rVV10. For the face's state against the deepest, beside the enthalpy of segregation, in 15 cases (C, S, Si and H), rev-vdW-DF2 was off by a mean 0.29 eV (23% of their mean size), and by 56% in the changes between them, which missed our mark. The first figure is 25% in RPBE, 25% in BEEF-vdW and 30% in r²SCAN+rVV10. Those on a lattice site were off by 0.70 eV (50%) and 0.75 eV (79%), against measurements that we had marked beforehand as weak.", "In random samples, the differences between a case's states and tops moved by a mean 0.01 eV (1% of their mean size) and at most 0.10 eV, in 174 cases, with two more k-points each way in rev-vdW-DF2. Lone atoms' formation energies then moved by a mean 0.01 eV (1% of their mean size) and at most 0.14 eV, in 171 cases. The Bader charges' grid wasn't tested.", "Our DFT code, a second code with its own datasets, differed on the energies between states and tops by a mean 0.02 eV (1% of their mean size) and at most 0.14 eV, in 122 cases, and in r²SCAN+rVV10 by a mean 0.02 eV (1% of their mean size) and at most 0.15 eV, in 122 cases. It didn't repeat the formation energies.", "On lattice sites, a larger slab moved those differences in rev-vdW-DF2 by a mean 0.11 eV (13% of their mean size) and at most 0.53 eV, in 18 cases, and the formation energies by a mean 0.09 eV (5% of their mean size) and at most 0.59 eV, in 20 cases.", "Between the atoms, a larger slab moved those differences in rev-vdW-DF2 by a mean 0.08 eV (4% of their mean size) and at most 0.37 eV, in 9 cases, and the formation energies by a mean 0.05 eV (4% of their mean size) and at most 0.20 eV, in 9 cases.", "With three times the starts, on the same potential, 1 of 119 states and 1 of 15 tops were new or over 0.05 eV lower."], "sites": [{"site_under_the_outermost_atoms_Å": 0.0, "the_guest_lies": "in the site", "formation_energy_eV": {"rev-vdW-DF2": 1.17, "RPBE": 1.16, "BEEF-vdW": 1.19, "r²SCAN+rVV10": 1.29, "range": "0.13 eV, 11% of their mean size", "signs": "agree"}, "energy_over_that_at_4.2_Å_eV": {"rev-vdW-DF2": -0.35, "RPBE": -0.43, "BEEF-vdW": -0.44, "r²SCAN+rVV10": -0.31, "range": "0.13 eV, 34% of their mean size", "signs": "agree"}, "in_rev-vdW-DF2": {"move_off_the_site_Å": 0.65, "height_over_the_clean_face's_outermost_atoms_Å": 0.42, "nearest_neighbours_Å": {"Si": [2.63, 2.84, 2.93], "Ta": [2.77, 2.85, 3.2]}, "bader_charge_e": 0.77, "largest_move_of_a_film_atom_Å": 0.18, "it_and_its_neighbours_Å": "Hf 0.00 0.00 0.42; Si -0.90 -0.58 -1.98; Ta 1.51 -1.61 -1.26; Si -0.88 -2.60 -0.30; Ta -2.18 1.34 -0.82; Si 0.25 2.36 -1.29; Ta 2.66 1.29 -0.78"}}, {"site_under_the_outermost_atoms_Å": 0.4, "the_guest_lies": "in the site", "formation_energy_eV": {"rev-vdW-DF2": 0.85, "RPBE": 0.83, "BEEF-vdW": 0.85, "r²SCAN+rVV10": 0.89, "range": "0.06 eV, 7% of their mean size", "signs": "agree"}, "energy_over_that_at_4.2_Å_eV": {"rev-vdW-DF2": -0.67, "RPBE": -0.76, "BEEF-vdW": -0.78, "r²SCAN+rVV10": -0.71, "range": "0.11 eV, 15% of their mean size", "signs": "agree"}, "in_rev-vdW-DF2": {"move_off_the_site_Å": 0.4, "height_over_the_clean_face's_outermost_atoms_Å": 0.02, "nearest_neighbours_Å": {"Si": [2.72, 2.76, 3.02, 3.1], "Ta": [2.83, 2.96, 3.03]}, "bader_charge_e": 0.86, "largest_move_of_a_film_atom_Å": 0.26, "it_and_its_neighbours_Å": "Hf 0.00 0.00 0.02; Si 0.98 -0.93 -2.34; Si -0.15 1.93 -1.95; Ta 2.30 1.02 -1.29; Ta -1.42 -2.04 -1.58; Si 0.99 -2.80 -0.56; Ta -2.57 0.98 -1.24; Si 1.05 2.92 0.03"}}, {"site_under_the_outermost_atoms_Å": 1.9, "the_guest_lies": "in the site", "formation_energy_eV": {"rev-vdW-DF2": 1.71, "RPBE": 1.79, "BEEF-vdW": 1.82, "r²SCAN+rVV10": 1.81, "range": "0.11 eV, 6% of their mean size", "signs": "agree"}, "energy_over_that_at_4.2_Å_eV": {"rev-vdW-DF2": 0.18, "RPBE": 0.2, "BEEF-vdW": 0.2, "r²SCAN+rVV10": 0.2, "range": "0.02 eV, 10% of their mean size", "signs": "agree"}, "in_rev-vdW-DF2": {"move_off_the_site_Å": 0.15, "height_over_the_clean_face's_outermost_atoms_Å": -1.96, "nearest_neighbours_Å": {"Si": [2.7, 2.71, 2.73, 2.78, 2.81, 3.23, 3.23, 3.25], "Ta": [2.71, 2.77, 2.82, 2.84, 2.88]}, "bader_charge_e": 0.98, "largest_move_of_a_film_atom_Å": 0.26, "it_and_its_neighbours_Å": "Hf 0.00 0.00 -1.96; Si 1.22 1.06 0.21; Si -1.21 -2.01 -3.30; Ta -1.28 1.95 -0.58; Si -0.02 -2.16 -0.30; Ta 1.24 -0.94 -4.25; Si 2.36 1.09 -2.94; Si -2.43 1.12 -2.82; Ta 2.44 -1.11 -1.08; Ta -2.47 -1.16 -1.16; Ta -0.02 2.24 -3.78; Si 1.12 2.97 -1.38; Si 1.13 -3.00 -2.31; Si -1.23 0.21 -4.95"}}, {"site_under_the_outermost_atoms_Å": 4.2, "the_guest_lies": "in the site", "formation_energy_eV": {"rev-vdW-DF2": 1.52, "RPBE": 1.59, "BEEF-vdW": 1.62, "r²SCAN+rVV10": 1.6, "range": "0.10 eV, 6% of their mean size", "signs": "agree"}, "in_rev-vdW-DF2": {"move_off_the_site_Å": 0.19, "height_over_the_clean_face's_outermost_atoms_Å": -4.01, "nearest_neighbours_Å": {"Si": [2.7, 2.71, 2.73, 2.79, 2.81, 3.17, 3.19, 3.24], "Ta": [2.78, 2.79, 2.83, 2.84, 2.91]}, "bader_charge_e": 1.05, "largest_move_of_a_film_atom_Å": 0.34, "it_and_its_neighbours_Å": "Hf 0.00 0.00 -4.01; Si 0.12 2.58 -3.22; Si 1.29 -1.85 -5.51; Si -0.02 -2.13 -2.30; Ta 0.05 0.34 -1.24; Si -2.39 1.05 -4.99; Ta -1.17 -0.83 -6.40; Si 2.40 1.09 -4.98; Ta -2.48 -1.11 -3.20; Ta 2.50 -1.12 -3.26; Ta 0.05 2.24 -5.87; Si -2.29 1.37 -2.30; Si -1.13 -2.93 -4.56; Si 2.39 1.34 -2.29"}}], "run_times": ["rev-vdW-DF2 single points on a crystal at several volumes in VASP, 3 runs (2 to 9 atoms): 280 to 716 s each on 16 vCPUs (AMD EPYC, Intel Xeon).", "RPBE single points on a crystal at several volumes in VASP, 3 runs (2 to 9 atoms): 23 to 119 s each on 16 vCPUs (AMD EPYC).", "BEEF-vdW single points on a crystal at several volumes in VASP, 3 runs (2 to 9 atoms): 395 to 758 s each on 16 vCPUs (AMD EPYC).", "r²SCAN+rVV10 single points on a crystal at several volumes in VASP, 3 runs (2 to 9 atoms): 334 to 454 s each on 16 vCPUs (AMD EPYC, Intel Xeon).", "a search with the learned potential PET-MAD, 5 runs (76 atoms): 48 to 71 s each on 16 vCPUs (AMD EPYC, Intel Xeon).", "rev-vdW-DF2 relaxation of a slab in VASP, with the learned potential PET-MAD choosing the steps, 7 runs (76 atoms): 486 to 984 s each on 16 vCPUs (AMD EPYC, Intel Xeon).", "rev-vdW-DF2 single point on a slab in VASP, with Bader's charges by critic2, 5 runs (76 atoms): 456 to 692 s each on 16 vCPUs (AMD EPYC, Intel Xeon).", "RPBE, BEEF-vdW and r²SCAN+rVV10 single points on a slab in VASP, 5 runs (76 atoms): 2,174 to 3,189 s each on 16 vCPUs (AMD EPYC, Intel Xeon).", "rev-vdW-DF2 test for spin in VASP, 5 runs (76 atoms): 578 to 1,010 s each on 16 vCPUs (AMD EPYC, Intel Xeon)."]}